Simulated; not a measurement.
{"formula": "ZrTaO4", "space_group": "P2_1/c", "property": "magnetic moments under pressure", "method": {"name": "r²SCAN, from cells of slightly less and more volume with the shape and atoms relaxed, at 0 K", "program": "dft", "known_error": "In our tests of r²SCAN on three strongly magnetic metals, the net moment's fall with pressure was within 12% of the measured one in two of them, but three times too small in YFe₂, and in 29 crystals whose d ln m/d ln V was 1 or more, another meta-GGA found no magnetic order in half, and typically differed by a factor of two in the rest."}, "notes": ["The values leave out spin–orbit coupling.", "The remaining notes are on the crystal's structure and ground state.", "Without a U, r²SCAN can turn an insulating oxide or halide with moments into a metal.", "r²SCAN can give a metal moments that are too large, or that the real one lacks, and can choose the wrong order."], "caution": "The crystal's structure or ground state is in some doubt; see the notes after the results.", "structure": {"cell": {"a": 5.774, "b": 4.85, "c": 5.79, "beta": 114.03}, "sites": [["Zr", "2a", 0, 0, 0], ["Ta", "2d", 0.5, 0, 0.5], ["O", "4e", 0.1616, 0.1907, 0.3621], ["O", "4e", 0.3631, 0.7092, 0.6654]], "relaxed_in": "r²SCAN", "starting_structure": "a calculated one from the Alexandria database"}, "values": {"log_moment_slope_with_log_volume": 8.58, "hydrostatic_bulk_modulus_GPa": 233}, "ground_state": {"method": "r²SCAN", "program": "dft", "energy_above_hull_meV_per_atom": 117, "magnetic_order": "ferromagnetic", "kind_of_order_is_decided_in_this_method": false}, "notes_on_the_results": {"notes": ["With 2% less and more volume (steps of 0.02 in ln V), and the shape and atoms relaxed, in the same magnetic order, the pressure changes by +4.86 and −4.46 GPa, which is a bulk modulus of 233 GPa. Each 1% of volume changes a by 0.35%, b by 0.42% and c by 0.27%, and the angles too.", "The integral of the spin density's size, which is 0.09 μB per atom, changes by −18.76% when squeezed and by +15.58% when stretched, so d ln m/d ln V is 8.58. The net moment changes by −0.093 and +0.076 μB per formula unit.", "The remaining notes are on the crystal's structure and ground state.", "The magnetic order is undecided, since the lowest states are too close to rank with confidence."]}, "run_times": {"this_property": ["r²SCAN relaxation in a fixed cell, 9 runs (12 atoms, 576 k-points, spin-polarised): from 30 s (3 steps) to 56 s (4 steps) on 16 vCPUs (AMD EPYC), summing to 6.5 min."]}}